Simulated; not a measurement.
{"material": "A free film of polar orthorhombic (Pca2₁) ZrO2 with (100) faces, 6 layers of cations thick, with its lattice free, bare", "series": ["A free film of polar orthorhombic (Pca2₁) ZrO2 with (100) faces, 6 layers of cations thick, bare. What changes is the strain.", "A free film of a compound in the phase polar orthorhombic (Pca2₁) with (100) faces, 6 layers of cations thick, with its lattice free, bare. What changes is the compound.", "A free film of ZrO2 with faces that come from the fluorite cube's {100}, 6 layers of cations thick, with its lattice free, bare. What changes is the phase and its face.", "A free film of polar orthorhombic (Pca2₁) ZrO2 with (100) faces, with its lattice free, bare. What changes is the thickness."], "method": "Plane-wave PAW DFT in VASP 6.6.1, with static nuclei and a 600 eV cutoff, on a neutral periodic film of Zr12O24 with 14 Å of vacuum and a dipole correction. It was cut from the crystal's r²SCAN+rVV10 structure (indexed on a cell of 5.273, 5.062 and 5.085 Å at 90.0°, 90.0° and 90.0°), with a face of 5.062 × 5.085 Å at 90.0°. Energies are on a 2×2 k-mesh that is shifted off Γ. Levels are on a 2×2 one with Γ, which can miss a band's edge, and so are HSE06's energies, as differences from r²SCAN+rVV10's. One-shot HSE06 is HSE06's energy and levels on r²SCAN+rVV10's orbitals, without self-consistency. There is no vibrational energy, substrate or electrode. It began as the film that was found at that lattice with the help of the learned potential PET-MAD, whose search is in its own record, and r²SCAN+rVV10 then relaxed its atoms and its face's cell, with steps from PET-MAD. Areas are those before that, and its bonds are compared with the crystal's with that strain undone. That ended out of its phase, so it also freed 1 other form from that lattice. This one ended lowest, and came from another start than the first. The energy gained by freeing the lattice counts from the lower of that start and the first. Every atom was free, with no symmetry. The other functionals' values are single points on that structure and on its crystal's. By our own marks, a film keeps its phase if at most a twentieth of its middle layers' bonds break, as few are new, and as vectors they lie within 0.35 Å of the crystal's on average. A bond that moves by over 1.2 Å counts as broken.", "known_errors": ["r²SCAN+rVV10's bare surface energies, as means over Wulff shapes, against 17 measured on oxides, nearly all by calorimetry on powders: 28% off on average (our mark is 25%), and 7 are too large in size; the changes between them are 79% off (mark 50%), and 37 of 49 go the right way. This missed our marks. The measurements disagree too: monoclinic ZrO2 has 3.45 J/m² by its heat of solution (Radha et al., 2009), and 1.93 by that of adsorbing water (Drazin and Castro, 2015).", "r²SCAN+rVV10's shifts of the outer atoms, against 18 from diffraction on TiO2, Al2O3, MgO and ZnO: 64% off on average (our mark is 40%), and 12 are too large in size; 16 of 18 have the right sign. This missed our marks.", "The crystals' ionisation energies in HSE06, one-shot or self-consistent, against 9 from photoemission on oxides and GaN: 7% off on average (our mark is 10%), and 3 are too large in size; the changes between them are 71% off (mark 50%), and 24 of 27 go the right way. This missed our marks.", "A search with twice the effort, from another seed, found a lower form, by over 0.02 J/m², in 0 of 40 bare films that keep their phase. The largest gain was 0.00 J/m², or 0% of their mean surface energy.", "The records give the forms so found, but a film with no such start may have missed as much.", "In PBEsol, Quantum ESPRESSO's energies for each area differ from VASP's by 1.1% on average, in 82 of our bare films.", "On average over the 319 of our bare ZrO2 films that had both, one-shot HSE06 differs from self-consistent HSE06 by 0.2% in the energy for each area, +0.05 eV (+0.6%) in the ionisation energy and +0.12 eV (+2.4%) in the gap."], "doubts": ["Some of these results are doubtful; see the notes after them."], "thickness_at_the_crystal's_density_nm": 1.58, "r²SCAN+rVV10_phase": "Of the 42 bonds that its middle has as cut, it has broken 7, and it has made 4 new. As vectors they lie 0.67 Å from the crystal's. The coordination there is 6.5. So it has left its phase, as it was cut. Of the compound's crystals that we calculated, each turned and strained to fit, the nearest to its middle is tetragonal (P4₂/nmc), with the atoms a root-mean-square 0.21 Å off, and the next is cubic P-43m (the rhombohedral R3m phase before any strain), at 0.30 Å. That is no close fit.", "energies": {"about": "The film's energy over that of its crystal, for the area of its two faces, so it's their mean.", "excess_energy_J_per_m2": {"r²SCAN+rVV10": 1.275, "r²SCAN": 0.986, "PBEsol": 0.905, "LDA": 1.208, "one-shot HSE06": 0.802, "HSE06": 0.802, "spread_as_percent_of_the_main_value": 37}, "the_compound's_usual_phase": "monoclinic (P2₁/c)", "the_film's_energy_over_that_phase's_crystal_meV_per_cation": {"r²SCAN+rVV10": 376.3, "r²SCAN": 314.0, "PBEsol": 294.6, "LDA": 363.6, "one-shot HSE06": 277.0, "HSE06": 277.3}, "its_own_crystal's_part_of_that_meV_per_cation": {"r²SCAN+rVV10": 34.8, "r²SCAN": 50.0, "PBEsol": 52.3, "LDA": 40.1, "one-shot HSE06": 62.4, "HSE06": 62.7}}, "r²SCAN+rVV10_stress": {"principal_strains_percent": [8.14, -5.34], "energy_gained_by_freeing_the_lattice_meV_per_cation": 122.0}, "levels_eV": {"the_top's_vacuum_over_the_bottom's": {"r²SCAN+rVV10": 0.0, "r²SCAN": 0.0, "PBEsol": 0.0, "LDA": 0.0, "HSE06": 0.0}, "about_the_edges": "Against the vacuum beside each face. The film's own edges are its last filled and first empty levels, wherever in the film they lie.", "the_film's_own_edges": {"r²SCAN+rVV10": {"top": {"ionisation_energy": 8.26, "electron_affinity": 3.65}, "bottom": {"ionisation_energy": 8.26, "electron_affinity": 3.66}, "gap": 4.61}, "one-shot HSE06": {"top": {"ionisation_energy": 9.04, "electron_affinity": 3.18}, "bottom": {"ionisation_energy": 9.04, "electron_affinity": 3.18}, "gap": 5.86}, "HSE06": {"top": {"ionisation_energy": 9.02, "electron_affinity": 3.28}, "bottom": {"ionisation_energy": 9.03, "electron_affinity": 3.29}, "gap": 5.74}}}, "r²SCAN+rVV10_structure": {"about": "Coordinations are Hoppe's effective ones, with their weighted bond lengths. An anion's charge is Bader's, with its hydrogens'. A face's anions are those down to 1.2 Å under its outer layer of cations.", "space_group_within_0.05_A": "P2_1/m", "its_cut_leaves_two_like_faces": true, "the_crystal": {"coordination": 6.8, "bond_A": 2.148, "bader_charge_e": 2.68, "anions": ["4 O on 3 cations at 2.12 Å, -1.33 e", "4 O on 4 cations at 2.19 Å, -1.35 e"]}, "layers_of_cations_from_the_top": {"coordination": [5.0, 6.2, 6.5, 6.5, 6.2, 5.0], "bond_A": [2.076, 2.119, 2.13, 2.13, 2.12, 2.076], "bader_charge_e": [2.62, 2.65, 2.66, 2.66, 2.65, 2.62]}, "spacings_between_them_A": [2.446, 2.866, 2.43, 2.866, 2.446], "their_changes_from_the_crystal's_percent": [-7.2, 8.7, -7.8, 8.7, -7.2], "each_face's_anions_and_any_foreign_ones_inside": {"top": ["2 O on 2 cations at 1.99 Å, -1.24 e", "2 O on 4 cations at 2.23 Å, -1.38 e"], "bottom": ["2 O on 2 cations at 1.99 Å, -1.24 e", "2 O on 4 cations at 2.23 Å, -1.38 e"]}, "cell_A": [[5.144, 0.341, 0.0], [0.343, 5.145, 0.0], [0.0, 0.0, 29.1]], "fractional_positions": {"O": "0.6642 0.1588 0.7597; 0.1642 0.6588 0.7597; 0.6639 0.6586 0.6967; 0.1639 0.1586 0.6967; 0.1611 0.6560 0.6684; 0.6611 0.1560 0.6684; 0.1025 0.0977 0.6055; 0.6025 0.5977 0.6055; 0.0638 0.5592 0.5767; 0.5638 0.0592 0.5767; 0.0028 0.9985 0.5120; 0.5028 0.4985 0.5120; 0.9967 0.4924 0.4880; 0.4967 0.9923 0.4880; 0.9356 0.9315 0.4233; 0.4356 0.4315 0.4233; 0.8970 0.3928 0.3945; 0.3970 0.8928 0.3945; 0.8386 0.8339 0.3316; 0.3386 0.3339 0.3316; 0.8359 0.3311 0.3033; 0.3359 0.8311 0.3033; 0.3358 0.3308 0.2403; 0.8358 0.8308 0.2403", "Zr": "0.9140 0.9086 0.7243; 0.4141 0.4086 0.7243; 0.9162 0.4112 0.6402; 0.4162 0.9112 0.6402; 0.2483 0.2438 0.5418; 0.7483 0.7438 0.5418; 0.7511 0.2471 0.4583; 0.2511 0.7471 0.4582; 0.0832 0.0791 0.3598; 0.5832 0.5791 0.3598; 0.0859 0.5808 0.2757; 0.5859 0.0808 0.2757"}}, "notes_on_the_results": {"doubts": ["This film has left the phase that it was cut from, so its values are those of the lowest form that was found, and its energy for each area isn't that phase's surface energy. "]}, "run_times": ["a crystal's r²SCAN+rVV10 relaxation in VASP, with steps from PET-MAD, 10 runs (12 to 24 atoms): 274 to 1,537 s each on 16 vCPUs (AMD EPYC, Intel Xeon).", "a search of the faces with the learned potential PET-MAD, 2 runs (36 atoms): 157 to 219 s each on 16 vCPUs (AMD EPYC, Intel Xeon).", "a film's r²SCAN+rVV10 relaxation in VASP, with steps from PET-MAD, 6 runs (36 atoms): 457 to 2,254 s each on 16 vCPUs (AMD EPYC).", "relaxations with the learned potential PET-MAD, 2 runs (36 atoms): 32 to 49 s each on 8 vCPUs (AMD EPYC, Intel Xeon).", "a film's single points in VASP, in r²SCAN+rVV10, r²SCAN, PBEsol and the LDA, with Bader's charges by critic2 (36 atoms): 575 s on 16 vCPUs (AMD EPYC).", "a film's one-shot HSE06 single point in VASP, after one in r²SCAN+rVV10 (36 atoms): 335 s on 16 vCPUs (AMD EPYC).", "a film's HSE06 single point in VASP, after one in r²SCAN+rVV10 (36 atoms): 2,003 s on 32 vCPUs (Intel Xeon).", "a crystal's single points in VASP, in r²SCAN+rVV10, r²SCAN, PBEsol and the LDA, with Bader's charges by critic2 (12 atoms): 202 s on 8 vCPUs (AMD EPYC).", "a crystal's one-shot HSE06 single point in VASP, after one in r²SCAN+rVV10, 3 runs (12 atoms): 118 to 197 s each on 8 vCPUs (AMD EPYC).", "a crystal's HSE06 single point in VASP, after one in r²SCAN+rVV10 (12 atoms): 620 s on 16 vCPUs (AMD EPYC).", "a crystal's single points in VASP, in r²SCAN+rVV10, r²SCAN, PBEsol and the LDA, with Bader's charges by critic2, 2 runs (12 atoms): 179 to 240 s each on 16 vCPUs (AMD EPYC).", "a crystal's HSE06 single point in VASP, after one in r²SCAN+rVV10, 2 runs (12 atoms): 1,148 to 1,197 s each on 32 vCPUs (AMD EPYC).", "a crystal's r²SCAN+rVV10 relaxation in VASP, with steps from PET-MAD, 2 runs (12 atoms): 330 to 446 s each on 8 vCPUs (Intel Xeon)."]}